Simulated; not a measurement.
{"formula": "NbMo8", "space_group": "I4/mmm", "property": "orbital make-up of the electronic states", "method": {"name": "r²SCAN, with Löwdin's projections of the states", "program": "our DFT code", "known_error": "In our tests on 61 crystals, our DFT code and VASP agreed within 0.05 eV on a centre and 1 point on a share nine times in ten, but another choice of orbitals often changes a share by 10 to 60% of itself, and typically moves a centre by 0.1 eV, or by 0.3 for an early metal's d and 0.7 for a metal's p."}, "notes": ["Our DFT code projects the states on free atoms' orbitals, made orthogonal by Löwdin's method, and our own script averages over energy, so counts and shares are approximate.", "A shell's centre is the mean energy of the middle 80% of its filled states, over all its element's atoms, and its marks are the means around their 10% and 90% points. Its count includes its share of the bonds, so a formally empty shell has one too.", "Energies are from the Fermi level, and states are counted down to −17 eV. A shell may have gaps between its marks, so its centre is a mean and needn't be a level. Weight in a distant band can pull a mark far out, and the centre too.", "Densities of states are of both spins, and are converged to about 5%, except beside narrow peaks and in dips. Those at the Fermi level are averaged over about 0.1 eV, so beside a steep edge they take in its tail.", "The rest of the states lies in shells that aren't named, such as most elements' outer s, or in no orbital, as between the atoms. Most metals' empty p shells aren't projected on, so their neighbours' counts and shares take in part of that weight."], "values": {"filled_shells": {"Nb 4d": {"electrons_per_atom": 4.1, "centre_eV": -2.6, "lower_mark_eV": -4.5, "upper_mark_eV": -0.9}, "Mo 4d": {"electrons_per_atom": 5.1, "centre_eV": -2.82, "lower_mark_eV": -4.6, "upper_mark_eV": -1.1}}, "states_at_the_fermi_level_per_eV_per_atom": 0.45, "mean_states_per_eV_per_atom_in_ranges_from_the_fermi_level": {"−1.5 to 0 eV": 0.73, "−0.3 to 0 eV": 0.48, "0 to 0.3 eV": 0.54, "0 to 1.5 eV": 0.88}, "shares_at_the_fermi_level_percent": {"Mo 4d": 77, "Nb 4d": 8, "the rest": 15}, "states_at_the_fermi_level_per_eV_per_atom_of_its_element": {"Nb 4d": 0.33, "Mo 4d": 0.39}}, "structure": {"cell": {"a": 9.503, "c": 3.167}, "sites": [["Nb", "2a", 0, 0, 0], ["Mo", "8h", 0.331, 0.331, 0], ["Mo", "8i", 0.3346, 0, 0]], "relaxed_in": "r²SCAN", "starting_structure": "a calculated one from the Open Quantum Materials Database"}, "ground_state": {"method": "r²SCAN", "program": "our DFT code", "energy_above_hull_meV_per_atom": 2, "magnetic_order": "none"}, "notes_on_the_results": {"notes": ["Within 1.5 eV of the Fermi level the density of states, per eV and atom and averaged over about 0.1 eV, is highest (1.68) at the lower end of that range. Within 1.5 eV of the Fermi level it is lowest (0.45) at the Fermi level."]}, "run_times": {"this_property": ["Our DFT code, r²SCAN single point with density of states (9 atoms, 12×12×12 k-mesh, 22×22×22 k-mesh for the density of states): 44 s on 16 vCPUs (AMD EPYC)."]}}